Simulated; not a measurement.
{"material": "amorphous TaYO₄ on SiGe₃", "family": "amorphous insulators on silicon, germanium and other cubic channels", "design": {"channel": "SiGe3", "host": "Ta", "guest": "Y", "share": 0.5, "nitrogen": 0}, "what": "one cell of amorphous TaYO₄", "formula": "Ta16Y16O64", "method": "Quenched from the melt with the learned potential PET-MAD, which also gave the vibrations, and relaxed with its cell in r²SCAN (our DFT code). The gap with vibrations is from one snapshot, so its difference from the gap at rest is noisy. A gap is at Γ. It passes over one filled level for every 20 anions, and up to as many empty ones that are spread over fewer than ten atoms. The optical permittivity is from r²SCAN in VASP.", "check_against_measurements": {"summary": "This method failed its check, against internal photoemission from one group on 12 channels and photoemission from seven groups on silicon. Between channels, a change in the insulator's conduction edge over the channel's valence edge was 0.68 eV off (root mean square), where 0.5 was allowed and predicting no change gives 0.70. A change of insulator was 0.69 eV off for electrons, against 0.64, and 0.87 for holes, against 0.92. Without silica, both were about twice as far off as predicting no change. Against internal photoemission, the conduction edges of insulators other than silica lay 0.5 eV too low on silicon, on average, and 0.5 eV too high on germanium. Barriers for holes were 0.7 eV too high on average, and Al₂O₃'s and HfO₂'s on silicon 0.9 to 2.3 eV too high. Nine of the alloy channels weren't compared, SiGe among them. The channel's gap, which the barrier for electrons subtracts, is unchecked, as are the density, the permittivity and the bonds.", "properties": {}}, "caveats": ["By our own rule, a cell is partly crystallised if its cations' strongest Bragg peak is over half a perfect crystal's. Glassy ones have 0.15 to 0.4 of it, and some lie between.", "The hybrid's gaps of these glasses can miss those of real films by about 2 eV either way. Silica's is 9.9 eV against a measured 8.9 (Afanas'ev and Stesmans, 2000)."], "quench_ps": 14.4, "partly_crystallised": false, "density_g_cm3": 6.134, "optical_permittivity_zz": 3.623, "gap_ev": {"r2scan": 4.217, "hse06": 5.28, "dielectric_dependent_pbe0": 6.288, "dielectric_dependent_pbe0_with_vibrations": 6.096}, "cations": {"Ta": {"anions_around": 5.375, "median_bond_angstrom": 1.952}, "Y": {"anions_around": 6.812, "median_bond_angstrom": 2.324}}, "largest_force_left_ev_angstrom": 0.046, "structure_from_learned_potential": {"lattice_angstrom": [[11.286, 0.0, 0.0], [0.0, 11.286, 0.0], [0.0, 0.0, 11.286]], "sites_fractional": [["O", 0.6705, 0.0221, 0.9855], ["Ta", 0.1841, 0.2412, 0.8374], ["O", 0.9369, 0.4911, 0.1371], ["O", 0.369, 0.4542, 0.7481], ["Y", 0.3838, 0.3336, 0.2838], ["O", 0.8749, 0.4612, 0.8676], ["O", 0.4539, 0.7389, 0.6006], ["Y", 0.167, 0.4283, 0.4691], ["O", 0.0825, 0.85, 0.4458], ["O", 0.5243, 0.478, 0.3102], ["O", 0.2732, 0.2515, 0.1454], ["O", 0.7693, 0.4705, 0.3599], ["O", 0.9502, 0.7573, 0.7299], ["O", 0.3239, 0.272, 0.913], ["Ta", 0.8386, 0.8347, 0.819], ["Ta", 0.7754, 0.9427, 0.1002], ["O", 0.7104, 0.2944, 0.953], ["O", 0.479, 0.6752, 0.074], ["Y", 0.3719, 0.2212, 0.5724], ["O", 0.7183, 0.6693, 0.6581], ["O", 0.815, 0.6817, 0.2676], ["O", 0.4129, 0.0846, 0.2396], ["Y", 0.4525, 0.5712, 0.4875], ["Y", 0.4987, 0.3479, 0.8638], ["Ta", 0.7564, 0.5599, 0.7956], ["O", 0.2013, 0.8919, 0.6315], ["O", 0.1028, 0.5047, 0.648], ["O", 0.8245, 0.9133, 0.528], ["O", 0.6829, 0.0699, 0.6406], ["O", 0.6761, 0.0776, 0.2201], ["O", 0.6642, 0.8393, 0.1469], ["O", 0.8959, 0.9976, 0.7792], ["Y", 0.3325, 0.0915, 0.0409], ["Ta", 0.6599, 0.1848, 0.0612], ["O", 0.5323, 0.2042, 0.4354], ["Y", 0.593, 0.6857, 0.2319], ["O", 0.3646, 0.3947, 0.4864], ["O", 0.0114, 0.2579, 0.1886], ["Y", 0.9073, 0.8159, 0.3695], ["Y", 0.9687, 0.3743, 0.7248], ["O", 0.615, 0.461, 0.5413], ["O", 0.5588, 0.9341, 0.4108], ["O", 0.7779, 0.6913, 0.8951], ["O", 0.2204, 0.259, 0.3709], ["Y", 0.9013, 0.341, 0.0281], ["O", 0.1995, 0.2532, 0.6732], ["O", 0.6854, 0.8766, 0.7671], ["O", 0.8757, 0.954, 0.2362], ["Y", 0.8738, 0.1467, 0.285], ["Ta", 0.8531, 0.065, 0.6112], ["Y", 0.6262, 0.8485, 0.5768], ["O", 0.8486, 0.2274, 0.6788], ["O", 0.9023, 0.6443, 0.4857], ["Y", 0.6813, 0.2763, 0.5823], ["O", 0.2224, 0.6208, 0.4619], ["Ta", 0.2417, 0.6464, 0.2888], ["Y", 0.0831, 0.7053, 0.5892], ["O", 0.5248, 0.236, 0.7089], ["Ta", 0.5445, 0.0724, 0.3304], ["O", 0.8489, 0.1178, 0.0666], ["Ta", 0.1404, 0.0007, 0.4977], ["Ta", 0.1472, 0.1823, 0.2337], ["O", 0.4027, 0.685, 0.324], ["O", 0.1311, 0.4112, 0.8538], ["Y", 0.0106, 0.0485, 0.9566], ["Ta", 0.3485, 0.8305, 0.6916], ["O", 0.8875, 0.8821, 0.9843], ["Ta", 0.9322, 0.5533, 0.2854], ["Ta", 0.2347, 0.5338, 0.7888], ["Ta", 0.6614, 0.4155, 0.2338], ["O", 0.8154, 0.4675, 0.6457], ["O", 0.2407, 0.6807, 0.7026], ["O", 0.615, 0.4973, 0.8299], ["O", 0.0136, 0.2315, 0.8916], ["Ta", 0.3508, 0.7507, 0.0174], ["O", 0.0007, 0.4341, 0.3831], ["O", 0.3813, 0.9097, 0.0497], ["Y", 0.5811, 0.0476, 0.8013], ["O", 0.6737, 0.5279, 0.1255], ["O", 0.0678, 0.0772, 0.3538], ["O", 0.2371, 0.7311, 0.1418], ["O", 0.0591, 0.6662, 0.2909], ["Ta", 0.7462, 0.5726, 0.5149], ["O", 0.2551, 0.4872, 0.2642], ["O", 0.3734, 0.8059, 0.8498], ["O", 0.6357, 0.6817, 0.443], ["O", 0.2717, 0.611, 0.9286], ["O", 0.2913, 0.0632, 0.4912], ["O", 0.0276, 0.075, 0.5921], ["O", 0.7723, 0.2905, 0.1835], ["O", 0.5151, 0.1678, 0.9656], ["O", 0.8085, 0.1581, 0.4642], ["O", 0.1427, 0.0585, 0.1139], ["O", 0.4549, 0.9635, 0.6819], ["O", 0.1923, 0.0774, 0.8806], ["O", 0.5519, 0.2879, 0.1672]]}, "structure_after_r2scan": {"lattice_angstrom": [[11.257, -0.004, -0.199], [-0.004, 11.493, -0.079], [-0.199, -0.079, 11.182]], "sites_fractional": [["O", 0.6685, 0.0207, 0.9838], ["Ta", 0.1856, 0.2468, 0.8376], ["O", 0.9334, 0.4871, 0.1403], ["O", 0.3701, 0.4632, 0.7643], ["Y", 0.388, 0.334, 0.2879], ["O", 0.8767, 0.46, 0.8725], ["O", 0.4555, 0.7327, 0.6005], ["Y", 0.1724, 0.4306, 0.4724], ["O", 0.0699, 0.8505, 0.4423], ["O", 0.5275, 0.4739, 0.3101], ["O", 0.274, 0.2485, 0.151], ["O", 0.7706, 0.4728, 0.3596], ["O", 0.9555, 0.7638, 0.7266], ["O", 0.3269, 0.276, 0.917], ["Ta", 0.8414, 0.8347, 0.8154], ["Ta", 0.7763, 0.9428, 0.0981], ["O", 0.7087, 0.2886, 0.9495], ["O", 0.4765, 0.6847, 0.0728], ["Y", 0.363, 0.2187, 0.563], ["O", 0.7189, 0.6699, 0.66], ["O", 0.8132, 0.6768, 0.2645], ["O", 0.418, 0.0792, 0.2371], ["Y", 0.4574, 0.5694, 0.4868], ["Y", 0.5028, 0.3463, 0.8619], ["Ta", 0.7606, 0.5612, 0.799], ["O", 0.2012, 0.8854, 0.6287], ["O", 0.1044, 0.507, 0.6492], ["O", 0.8161, 0.9157, 0.5299], ["O", 0.6812, 0.0757, 0.6453], ["O", 0.6787, 0.0769, 0.2155], ["O", 0.6719, 0.8374, 0.1487], ["O", 0.8938, 0.0003, 0.7778], ["Y", 0.3334, 0.0961, 0.0413], ["Ta", 0.6605, 0.1825, 0.0597], ["O", 0.5279, 0.2049, 0.4331], ["Y", 0.5984, 0.6822, 0.228], ["O", 0.3697, 0.3976, 0.4918], ["O", 0.0148, 0.2575, 0.1925], ["Y", 0.8899, 0.8177, 0.3712], ["Y", 0.9692, 0.377, 0.7255], ["O", 0.6229, 0.4608, 0.5408], ["O", 0.5632, 0.937, 0.4081], ["O", 0.7871, 0.6953, 0.8951], ["O", 0.2308, 0.2557, 0.3803], ["Y", 0.9006, 0.3385, 0.0297], ["O", 0.1989, 0.258, 0.6717], ["O", 0.6871, 0.8785, 0.7646], ["O", 0.8779, 0.9563, 0.2378], ["Y", 0.8757, 0.1463, 0.2849], ["Ta", 0.8482, 0.066, 0.6122], ["Y", 0.6198, 0.8449, 0.5758], ["O", 0.8504, 0.2326, 0.668], ["O", 0.9034, 0.6455, 0.4831], ["Y", 0.673, 0.2713, 0.5789], ["O", 0.227, 0.619, 0.4623], ["Ta", 0.244, 0.6404, 0.2884], ["Y", 0.0829, 0.7054, 0.5838], ["O", 0.5182, 0.2356, 0.7046], ["Ta", 0.5521, 0.073, 0.3289], ["O", 0.8487, 0.1183, 0.0666], ["Ta", 0.1339, 0.9957, 0.5001], ["Ta", 0.1495, 0.1795, 0.2378], ["O", 0.4065, 0.6773, 0.3243], ["O", 0.1338, 0.4127, 0.8551], ["Y", 0.0103, 0.054, 0.9537], ["Ta", 0.3496, 0.8227, 0.6903], ["O", 0.8892, 0.8882, 0.9819], ["Ta", 0.9335, 0.5535, 0.2886], ["Ta", 0.2315, 0.5378, 0.7909], ["Ta", 0.6618, 0.4134, 0.2316], ["O", 0.8266, 0.4813, 0.6498], ["O", 0.244, 0.6783, 0.6989], ["O", 0.6214, 0.4936, 0.8288], ["O", 0.0148, 0.2358, 0.8924], ["Ta", 0.3433, 0.7558, 0.0191], ["O", 0.0017, 0.4367, 0.389], ["O", 0.3626, 0.9135, 0.0498], ["Y", 0.5778, 0.0458, 0.7991], ["O", 0.6661, 0.5227, 0.1213], ["O", 0.0681, 0.0803, 0.3563], ["O", 0.2356, 0.7307, 0.146], ["O", 0.0619, 0.6598, 0.2915], ["Ta", 0.7493, 0.5733, 0.5163], ["O", 0.2573, 0.4829, 0.2649], ["O", 0.3767, 0.8046, 0.8506], ["O", 0.6392, 0.6824, 0.4416], ["O", 0.2523, 0.6257, 0.9303], ["O", 0.2849, 0.0562, 0.4946], ["O", 0.0237, 0.0712, 0.5931], ["O", 0.7728, 0.2895, 0.1835], ["O", 0.5138, 0.1641, 0.9616], ["O", 0.7944, 0.1507, 0.4576], ["O", 0.1423, 0.0603, 0.1164], ["O", 0.4572, 0.9529, 0.677], ["O", 0.1911, 0.0857, 0.8804], ["O", 0.5525, 0.284, 0.1665]]}, "run_times": ["r²SCAN and HSE06 on the channel's crystal in our DFT code (8 atoms): 227 s on 16 vCPUs (AMD EPYC).", "melt, quench and vibrations of the glass with PET-MAD, 6 runs (96 atoms): 1,339 to 1,531 s each on 4 vCPUs (AMD EPYC).", "r²SCAN relaxation of the glass in our DFT code, 6 runs (96 atoms): 94 to 526 s each on 16 vCPUs (AMD EPYC, Intel Xeon).", "levels of the glass in our DFT code, once with HSE06 and twice with dielectric-dependent PBE0, 6 runs (96 atoms): 187 to 313 s each on 16 vCPUs (AMD EPYC, Intel Xeon).", "melt and quench of the insulator on the channel with PET-MAD, 10 runs (218 atoms): 567 to 1,190 s each on 16 vCPUs (AMD EPYC, Intel Xeon).", "r²SCAN relaxation of the stack in our DFT code, 10 runs (218 atoms): 176 to 530 s each on 16 vCPUs (AMD EPYC, Intel Xeon)."]}